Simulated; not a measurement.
{"film": "amorphous Si₃N₄", "guest": "Be", "method": "Plane-wave PAW DFT in our DFT code, at Γ, in fixed periodic cells with one added atom of the guest. Many starts were proposed by a learned potential, and r²SCAN found every structure here, with a cutoff of 330 eV, coarse grids and a held total spin. Energies are single points at those structures, with a free spin and the program's search for lower electronic states, in r²SCAN, r²SCAN+rVV10 and PBEsol at 570 eV, and in HSE06 and DD-PBE0 at 510 eV. (The cutoffs are smooth, and the program's warnings quote their upper ends, 10% higher.) Another method may prefer another site, spin or path than r²SCAN's. DD-PBE0 is PBE0 with 1/ε∞ of exact exchange, here 0.24. A full shell with a wide gap was tested for a magnetic state only in r²SCAN. There is no spin–orbit coupling, and no thermal or zero-point term. A cell's highest filled and lowest empty Kohn–Sham levels are given where they lie at the guest, shifted for its images, which can put them outside the gap.", "cells": "The film is modelled by 6 periodic cells, with no surface, which were chosen from 32 for a low energy, a wide gap and few dangling bonds. First learned NEP potentials quenched them from the melt at a median rate of about 20 K/ps and a chosen density, with springs against gas molecules, and the learned PET-MAD-S 1.6 annealed those. r²SCAN, in an earlier build of our DFT code, then aged each by keeping whichever of over 100 local disturbances lowered it, and r²SCAN+rVV10 relaxed it to zero stress. This record uses 4 of them.", "check_against_measurements": "We found no measured energy of solution or charge level to check these against. Ten ions' bonds in silica, two silicate glasses and As₂Se₃ were a mean of 3.7% from those in X-ray absorption, and mostly too long, which missed our mark of 3%. The measured ions have compensating charges nearby, which these lack, and six are in a glass of another composition.", "known_errors": "Cells scatter by a median 0.14 eV, and in 10 trials another seed's first search moved the stablest energy by a mean of 0.15 eV (each about 6% of a typical one), and at worst by 0.65 eV. In cells four times as large, 9 energies at charge +1 moved by a mean of 0.02 eV (about 1%), 16 at +2 by 0.10 eV (2%), and 10 at higher charges by 0.25 eV (5%), and at worst by 0.53 eV. About a tenth of charged sites have a potential that is centred away from the guest, and can be further off. VASP's r²SCAN, at the same structures, differed from 21 energies of solution by a mean of 0.04 eV (1.5%). A search twice as hard found a site over 0.1 eV lower for 16 of 81 charges, and ended that much higher for 3. Real films have rarer and deeper sites, and other defects, than a few small cells do, and their density may differ.", "film_alone": {"atoms_in_a_cell": {"N": 64, "Si": 48}, "density_g_per_cm3": 3.08, "r²SCAN_permittivity_at_Γ_as_a_median_of_three_cells": {"static": 8.44, "optical": 4.11}, "gap_at_Γ_eV": {"r²SCAN": 3.44, "r²SCAN+rVV10": 3.4, "PBEsol": 2.91, "HSE06": 4.31, "DD-PBE0": 4.98}, "flaws_summed_over_these_cells": {"N with 4 bonds": 14, "N with 2 bonds": 8, "Si with 5 bonds": 6}}, "definitions": "An energy of solution is that of moving one atom from its own crystal (hcp Be, relaxed in each semilocal method on a dense mesh), or from the vacuum, to the lowest site found in a cell. Any electrons go to or from the middle of that method's gap. A real contact sets another Fermi level, and each eV higher adds the charge × 1 eV, so a negative energy needn't mean that the metal dissolves. A charge is the whole cell's, and needn't be the guest's oxidation state. Its images are corrected by Kumagai and Oba's scheme. Charges from 0 to +2 were tried. A learned potential relaxed over 100 starts in a cell, in its voids and its bonds, and at each charge r²SCAN relaxed the lowest few and some others. In cell 1 r²SCAN also started from low sites found there for Y. The guest replaces no atom, so a slow reaction with the film could end lower. A charge has values only if r²SCAN leaves no loose electron, hole or spin in the film in at least half of the cells, though the film's own bonds may take up or give a pair of electrons. A level under 0 or over the gap lies in a band. Two of the film's atoms count as bonded up to 0.33 Å over their covalent radii's sum, unless both are Si, Ge, B or P and they share two or more N, O or C neighbours. A bond is listed as broken or made only if their distance also changes by over 0.5 Å, and a metal's contacts with metals, Si or Ge aren't listed.", "stablest_charge_at_mid-gap": {"r²SCAN": "0", "r²SCAN+rVV10": "0", "PBEsol": "0", "HSE06": "0", "DD-PBE0": "0"}, "its_mean_energy_of_solution_eV": {"from_its_crystal": {"r²SCAN": -0.56, "r²SCAN+rVV10": -0.63, "PBEsol": -0.63}, "from_the_free_atom": {"r²SCAN": -4.36, "r²SCAN+rVV10": -4.51, "PBEsol": -4.61, "HSE06": -4.32, "DD-PBE0": -4.31}}, "mean_charge_levels_over_the_valence_edge_eV": {"r²SCAN": {"+2/0": 1.52}, "r²SCAN+rVV10": {"+2/0": 1.52}, "PBEsol": {"+2/0": 1.34}, "HSE06": {"+2/0": 2.13}, "DD-PBE0": {"+2/0": 2.47}}, "methods_agree_on": {"the_stablest_charge": true, "the_sign_from_its_crystal": true, "the_sign_from_the_free_atom": true}, "by_charge": {"0": {"mean_from_its_crystal_eV": {"r²SCAN": -0.56, "r²SCAN+rVV10": -0.63, "PBEsol": -0.63}, "mean_from_the_free_atom_eV": {"r²SCAN": -4.36, "r²SCAN+rVV10": -4.51, "PBEsol": -4.61, "HSE06": -4.32, "DD-PBE0": -4.31}, "r²SCAN_lowest_sites": {"cell 1": {"from_its_crystal_eV": 0.1, "film's_bonds_changed": {"broken": {"Si–N": 1}, "made": {"Si–N": 1}}, "neighbours_Å": "N 1.59, N 1.71, N 1.72, N 1.89", "guest's_Bader_charge_e": 1.72, "cell's_moment_μB": 0, "highest_filled_level": {"over_the_film's_valence_edge_eV": 0.61, "share_on_the_guest": 0.01}, "atoms_within_3.6_Å_of_the_guest_xyz": "N -0.01 -0.15 -1.59; N 1.54 0.69 0.27; N -0.28 -1.40 0.96; N -1.15 1.11 1.00; Si -1.64 -0.49 1.45; Si 1.56 0.50 -1.57; Si 1.51 -0.43 1.76; Si -1.23 2.51 -0.06; Si -0.65 -1.46 -2.42; Si 1.87 2.37 0.21; N 0.80 1.00 2.78; N 2.81 -0.70 -1.54; N -0.95 2.61 -1.74; N 0.39 3.31 0.34; Si -0.76 1.81 2.72; N 1.83 2.38 -1.57; Si 0.06 -3.11 1.39; N -3.19 -0.87 0.86; N -0.62 -2.99 -1.63"}, "cell 2": {"from_its_crystal_eV": -0.39, "film's_bonds_changed": {"broken": {"Si–N": 4}, "made": {"Si–N": 2, "Si–Si": 1}}, "neighbours_Å": "N 1.65, N 1.73, N 1.79", "cell's_moment_μB": 0, "atoms_within_3.6_Å_of_the_guest_xyz": "N -1.39 0.54 0.71; N 1.29 1.13 -0.27; N 0.42 -1.72 -0.30; Si -2.52 -0.53 -0.10; N -1.89 -0.59 -1.68; Si 1.22 -2.01 1.23; Si 1.32 2.09 1.27; Si 1.32 -1.55 -1.96; N 1.78 -0.67 2.14; Si 0.78 2.15 -1.75; Si -1.67 2.22 1.10; N -0.89 1.96 -2.21; Si -0.75 -1.30 -2.73; Si -0.95 -2.97 0.28; N -0.22 -2.63 1.85; Si 3.02 0.63 -1.07; N -0.15 3.00 1.36; Si -1.94 0.76 -2.73; N -2.58 -2.31 0.25; N 2.93 -1.07 -1.65"}, "cell 3": {"from_its_crystal_eV": -0.43, "film's_bonds_changed": {"broken": {"Si–N": 1}, "made": {"Si–Si": 1}}, "neighbours_Å": "N 1.57, N 1.69, N 1.74", "guest's_Bader_charge_e": 1.73, "cell's_moment_μB": 0, "atoms_within_3.6_Å_of_the_guest_xyz": "N -0.56 -1.46 0.19; N 0.97 0.95 -1.00; N -0.37 1.35 1.04; Si 0.01 2.39 -0.37; Si 1.17 1.12 2.16; N 2.38 0.35 1.24; Si 2.68 0.80 -0.40; Si 0.60 -2.73 0.44; Si -1.99 -1.76 1.04; Si -2.06 1.12 1.71; Si 1.14 0.61 -2.72; N -2.97 -0.34 1.21; N 1.52 -2.19 1.84; N 0.52 -0.04 3.20; N 3.10 -0.66 -1.23; N 1.17 -2.98 -1.20; N -0.34 1.32 -3.19; Si 0.31 -1.74 3.10; N -1.40 3.17 -0.99"}, "cell 4": {"from_its_crystal_eV": -1.53, "film's_bonds_changed": {"broken": {"Si–N": 3}, "made": {"Si–N": 2}}, "neighbours_Å": "N 1.64, N 1.66, N 1.88", "guest's_Bader_charge_e": 1.74, "cell's_moment_μB": 0, "atoms_within_3.6_Å_of_the_guest_xyz": "N 0.98 -1.32 0.02; N -1.47 -0.35 0.68; N 0.36 1.70 -0.72; Si -1.37 -0.02 2.37; Si -2.29 -1.54 -0.26; N 0.28 0.18 2.78; Si 0.52 -2.60 -0.99; Si 2.09 -1.48 1.21; Si -1.26 2.27 -1.20; N 0.29 0.16 -2.91; N -1.17 -2.41 -1.30; Si 1.23 1.45 -2.37; Si 1.04 2.95 0.46; N -2.19 1.21 -2.12; N 1.88 2.18 1.74; N -2.04 2.72 0.21; N 3.31 -0.24 1.21"}}}, "+1": {"mean_from_its_crystal_eV": {"r²SCAN": -0.28, "r²SCAN+rVV10": -0.35, "PBEsol": -0.28}, "mean_from_the_free_atom_eV": {"r²SCAN": -4.07, "r²SCAN+rVV10": -4.24, "PBEsol": -4.26, "HSE06": -4.13, "DD-PBE0": -4.12}, "r²SCAN_lowest_sites": {"cell 1": {"from_its_crystal_eV": 0.62, "charge_correction_in_that_eV": 0.17, "film's_bonds_changed": {"broken": {"Si–N": 2}, "made": {"Si–N": 1}}, "neighbours_Å": "N 1.70, N 1.74, N 1.79, Si 2.29", "guest's_Bader_charge_e": 1.66, "cell's_moment_μB": 1.0, "guest's_Hirshfeld_moment_μB": 0.18, "highest_filled_level": {"over_the_film's_valence_edge_eV": 0.61, "share_on_the_guest": 0.22}, "atoms_within_3.6_Å_of_the_guest_xyz": "N -0.61 -1.51 0.48; N 0.50 0.82 1.45; N 1.26 0.25 -1.24; Si -2.07 0.57 -0.79; Si 1.63 -0.63 1.63; Si 0.23 1.20 -2.30; N -2.25 0.90 1.02; N 2.19 -1.51 0.22; Si -1.13 0.95 2.24; Si 1.85 -1.39 -1.57; N -1.34 0.53 -2.45; Si 2.21 1.76 -0.96; Si -0.15 -2.98 -0.34; Si -2.26 -2.03 0.29; N 0.75 2.64 -1.43; N 0.53 -2.46 -1.81; Si 1.49 2.43 1.64; N -3.13 -0.89 -0.63; N 2.83 1.94 0.67"}, "cell 2": {"from_its_crystal_eV": 0.06, "charge_correction_in_that_eV": 0.23, "film's_bonds_changed": {"broken": {"Si–N": 1}}, "neighbours_Å": "N 1.65, N 1.65, N 1.74", "guest's_Bader_charge_e": 1.74, "cell's_moment_μB": 1.0, "guest's_Hirshfeld_moment_μB": 0.01, "highest_filled_level": {"over_the_film's_valence_edge_eV": 1.44, "share_on_the_guest": 0.01}, "atoms_within_3.6_Å_of_the_guest_xyz": "N -1.59 -0.43 -0.04; N 1.07 0.65 -1.09; N 0.88 0.17 1.49; Si 0.98 2.31 -0.70; N -0.21 -2.52 -1.07; Si 2.29 -0.90 1.25; Si -1.84 -1.90 -0.88; Si -0.25 0.09 2.82; Si -2.74 0.14 1.09; Si 2.61 -0.03 -1.40; Si -1.95 2.09 -1.30; N 2.02 -2.43 0.50; Si 1.47 1.83 2.21; N -0.58 3.04 -0.91; N -1.92 0.02 2.61; Si 0.83 -2.05 -2.43; N 1.35 2.88 0.94; N -0.40 -2.91 1.69; Si 0.56 -3.34 0.33; N 3.42 -0.12 0.17; N -1.77 1.26 -2.80"}, "cell 3": {"from_its_crystal_eV": -0.47, "charge_correction_in_that_eV": 0.27, "film's_bonds_changed": {"broken": {"Si–N": 1}}, "neighbours_Å": "N 1.57, N 1.69, N 1.76", "guest's_Bader_charge_e": 1.73, "cell's_moment_μB": 1.0, "atoms_within_3.6_Å_of_the_guest_xyz": "N -0.58 -1.45 0.17; N 1.00 0.95 -0.98; N -0.40 1.35 1.05; Si 0.00 2.38 -0.37; Si 1.16 1.11 2.15; N 2.39 0.35 1.23; Si 0.59 -2.72 0.43; Si -2.01 -1.74 1.04; Si 2.74 0.82 -0.40; Si -2.09 1.14 1.75; Si 1.27 0.57 -2.69; N 1.50 -2.17 1.83; N 0.48 -0.03 3.19; N -2.98 -0.32 1.23; N -0.25 1.26 -3.13; N 1.19 -2.94 -1.21; N 3.14 -0.56 -1.38; Si 0.30 -1.73 3.09; N -1.41 3.16 -0.99"}, "cell 4": {"from_its_crystal_eV": -1.31, "charge_correction_in_that_eV": 0.2, "film's_bonds_changed": {"broken": {"Si–N": 3}, "made": {"Si–N": 2}}, "neighbours_Å": "N 1.64, N 1.66, N 1.86", "guest's_Bader_charge_e": 1.75, "cell's_moment_μB": 1.0, "atoms_within_3.6_Å_of_the_guest_xyz": "N 0.98 -1.32 0.02; N -1.46 -0.35 0.70; N 0.36 1.69 -0.71; Si -1.37 0.00 2.38; Si -2.29 -1.54 -0.23; N 0.29 0.17 2.81; Si 0.52 -2.60 -0.98; Si 2.07 -1.49 1.24; Si -1.26 2.28 -1.17; N 0.27 0.14 -2.91; N -1.18 -2.42 -1.27; Si 1.22 1.43 -2.35; Si 1.03 2.94 0.48; N -2.20 1.22 -2.09; N 1.88 2.18 1.76; N -2.04 2.72 0.24; N 3.29 -0.25 1.27"}}}, "+2": {"mean_from_its_crystal_eV": {"r²SCAN": -0.17, "r²SCAN+rVV10": -0.27, "PBEsol": -0.41}, "mean_from_the_free_atom_eV": {"r²SCAN": -3.97, "r²SCAN+rVV10": -4.16, "PBEsol": -4.39, "HSE06": -4.26, "DD-PBE0": -4.26}, "r²SCAN_lowest_sites": {"cell 1": {"from_its_crystal_eV": 0.94, "charge_correction_in_that_eV": 0.72, "film's_bonds_changed": {"broken": {"Si–N": 2}, "made": {"Si–N": 1}}, "neighbours_Å": "N 1.64, N 1.70, N 1.74, Si 2.66", "guest's_Bader_charge_e": 1.73, "cell's_moment_μB": 0, "atoms_within_3.6_Å_of_the_guest_xyz": "N -0.81 -1.38 0.34; N 0.41 0.89 1.39; N 1.11 0.36 -1.28; Si 1.56 -0.54 1.62; N 2.03 -1.40 0.18; N -2.21 1.06 0.76; Si -2.41 0.63 -0.95; Si -1.23 1.03 2.12; Si 0.12 1.32 -2.35; Si 1.72 -1.30 -1.63; N -1.43 0.56 -2.37; Si -0.31 -2.89 -0.42; Si 2.07 1.87 -1.00; N 0.39 -2.35 -1.87; Si -2.43 -1.95 0.21; N 0.59 2.74 -1.46; Si 1.38 2.55 1.58; N 2.73 2.03 0.62; N 1.13 -1.48 2.98; N -3.35 -0.82 -0.69"}, "cell 2": {"from_its_crystal_eV": -0.11, "charge_correction_in_that_eV": 0.7, "film's_bonds_changed": {"broken": {"Si–N": 1}, "made": {"Si–N": 1}}, "neighbours_Å": "N 1.62, N 1.69, N 1.82, N 2.11", "guest's_Bader_charge_e": 1.73, "cell's_moment_μB": 0, "atoms_within_3.6_Å_of_the_guest_xyz": "N 0.69 0.08 1.46; N 1.08 0.85 -0.98; N -1.80 0.26 -0.14; N -0.23 -1.95 -0.78; Si -1.94 -1.51 -0.77; Si 0.99 2.44 -0.41; Si 2.20 -0.69 1.40; Si -0.15 0.39 2.86; Si 2.63 0.17 -1.23; Si 0.82 -1.78 -2.24; Si -1.91 2.01 -1.11; N 2.03 -2.28 0.66; Si -2.80 0.45 1.32; Si 0.54 -3.10 0.51; N -0.64 3.07 -0.61; N -1.87 0.29 2.75; N -0.40 -2.73 1.89; N 3.38 0.07 0.35; N -1.73 1.37 -2.66; N 2.50 -1.36 -2.03; N -0.02 -0.88 -3.44"}, "cell 3": {"from_its_crystal_eV": -0.6, "charge_correction_in_that_eV": 0.84, "film's_bonds_changed": "none", "neighbours_Å": "N 1.57, N 1.70, N 1.77", "guest's_Bader_charge_e": 1.73, "cell's_moment_μB": 0, "atoms_within_3.6_Å_of_the_guest_xyz": "N -0.60 -1.45 0.14; N 1.01 0.95 -0.98; N -0.41 1.36 1.06; Si 0.02 2.38 -0.38; Si 1.15 1.12 2.14; N 2.38 0.36 1.22; Si 0.57 -2.72 0.40; Si -2.02 -1.74 1.01; Si 2.75 0.83 -0.41; Si -2.11 1.13 1.76; Si 1.26 0.59 -2.69; N 1.48 -2.15 1.81; N 0.44 0.00 3.19; N -3.00 -0.32 1.23; N -0.27 1.29 -3.11; N 1.17 -2.94 -1.24; N 3.12 -0.57 -1.39; Si 0.28 -1.71 3.07; N -1.37 3.15 -1.04"}, "cell 4": {"from_its_crystal_eV": -0.93, "charge_correction_in_that_eV": 0.71, "film's_bonds_changed": {"broken": {"Si–N": 2}, "made": {"Si–N": 2}}, "neighbours_Å": "N 1.65, N 1.66, N 1.85", "guest's_Bader_charge_e": 1.75, "cell's_moment_μB": 0, "atoms_within_3.6_Å_of_the_guest_xyz": "N 0.96 -1.34 0.07; N -1.45 -0.34 0.73; N 0.36 1.68 -0.67; Si -2.28 -1.54 -0.19; Si -1.36 0.04 2.41; Si 1.95 -1.55 1.35; Si 0.52 -2.63 -0.95; Si -1.26 2.28 -1.14; N 0.27 0.13 -2.85; N 0.31 0.14 2.86; N -1.17 -2.43 -1.23; Si 1.23 1.42 -2.31; Si 1.04 2.92 0.51; N -2.20 1.21 -2.03; N 1.87 2.16 1.81; N -2.06 2.74 0.25; N 3.19 -0.34 1.51"}}}}, "doubts": ["Some of these results are doubtful; see the notes after them."], "notes_on_the_results": {"doubts": ["No lower charge than the stablest was tried.", "At charge 0 in cell 1, the guest binds to or undoes a flaw of the cell's own (N with 2 bonds, N with 4 bonds), which may hold some of the charge, and may be rarer in a real film.", "At charge 0 in cell 2, the guest binds to or undoes a flaw of the cell's own (N with 4 bonds), which may hold some of the charge, and may be rarer in a real film.", "At charge 0 in cell 3, the guest binds to or undoes a flaw of the cell's own (N with 2 bonds, N with 4 bonds), which may hold some of the charge, and may be rarer in a real film.", "At charge 0 in cell 4, the guest binds to or undoes a flaw of the cell's own (N with 2 bonds, N with 4 bonds), which may hold some of the charge, and may be rarer in a real film.", "At charge +1 in cell 1, the guest binds to or undoes a flaw of the cell's own (N with 2 bonds, N with 4 bonds), which may hold some of the charge, and may be rarer in a real film.", "At charge +1 in cell 2, the guest binds to or undoes a flaw of the cell's own (N with 2 bonds), which may hold some of the charge, and may be rarer in a real film.", "At charge +1 in cell 3, in PBEsol, an electron lies in the film, away from the guest.", "At charge +1 in cell 3, in r²SCAN, r²SCAN+rVV10, HSE06 and DD-PBE0, much of the spin lies in the film, away from the guest.", "At charge +1 in cell 3, the guest binds to or undoes a flaw of the cell's own (N with 2 bonds, N with 4 bonds), which may hold some of the charge, and may be rarer in a real film.", "At charge +1 in cell 4, in r²SCAN, r²SCAN+rVV10, PBEsol, HSE06 and DD-PBE0, much of the spin lies in the film, away from the guest.", "At charge +1 in cell 4, the guest binds to or undoes a flaw of the cell's own (N with 2 bonds, N with 4 bonds), which may hold some of the charge, and may be rarer in a real film.", "At charge +2 in cell 1, the guest binds to or undoes a flaw of the cell's own (N with 2 bonds, N with 4 bonds), which may hold some of the charge, and may be rarer in a real film.", "At charge +2 in cell 2, the guest binds to or undoes a flaw of the cell's own (N with 2 bonds), which may hold some of the charge, and may be rarer in a real film.", "At charge +2 in cell 3, the guest binds to or undoes a flaw of the cell's own (N with 2 bonds), which may hold some of the charge, and may be rarer in a real film.", "At charge +2 in cell 4, the guest binds to or undoes a flaw of the cell's own (N with 2 bonds, N with 4 bonds), which may hold some of the charge, and may be rarer in a real film."]}, "run_times": ["the guest's starting places, by geometry alone, 4 runs: 12 to 14 s each on 4 vCPUs (AMD EPYC).", "relaxations with a learned potential, and not DFT, 24 runs (113 atoms): 7 to 34 s each on one shared H100.", "relaxations at each charge, in r²SCAN at the searches' cutoff, in our DFT code, 4 runs (113 atoms): 526 to 1,248 s each on 8 vCPUs (AMD EPYC).", "relaxations at each charge, in r²SCAN at the searches' cutoff, in our DFT code, 6 runs (113 atoms): 72 to 296 s each on 4 vCPUs (AMD EPYC 9755, Intel Xeon).", "single points in r²SCAN, then r²SCAN+rVV10, then PBEsol, with the search for lower states, in our DFT code, 16 runs (112 to 113 atoms): 44 to 930 s each on 8 vCPUs (AMD EPYC, AMD EPYC 9755, Intel Xeon).", "single points in HSE06, then DD-PBE0, with the search for lower states, in our DFT code, 4 runs (112 atoms): 13 to 22 s each on one H200.", "relaxations of the film with the guest taken out, in r²SCAN at the searches' cutoff, in our DFT code, 4 runs (112 atoms): 115 to 409 s each on 4 vCPUs (AMD EPYC, AMD EPYC 9755, Intel Xeon).", "single points in r²SCAN, with the search for lower states, in our DFT code, 3 runs (112 atoms): 47 to 274 s each on 8 vCPUs (AMD EPYC, AMD EPYC 9755, Intel Xeon).", "single points in HSE06, then DD-PBE0, with the search for lower states, in our DFT code, 8 runs (113 atoms): 85 to 994 s each on 16 vCPUs (AMD EPYC, AMD EPYC 9755, Intel Xeon, Intel Xeon 6975P-C).", "single points in HSE06, then DD-PBE0, with the search for lower states, in our DFT code, 4 runs (113 atoms): 15 to 25 s each on one H100.", "the free atom in r²SCAN, in our DFT code (1 atoms): 161 s on 8 vCPUs (AMD EPYC).", "the free atom in r²SCAN+rVV10, in our DFT code (1 atoms): 165 s on 8 vCPUs (AMD EPYC).", "the free atom in PBEsol, in our DFT code (1 atoms): 28 s on 8 vCPUs (AMD EPYC).", "the free atom in HSE06, in our DFT code (1 atoms): 61 s on 8 vCPUs (AMD EPYC).", "the free atom in DD-PBE0, in our DFT code (1 atoms): 58 s on 8 vCPUs (AMD EPYC).", "the guest's own crystal, relaxed in r²SCAN, in our DFT code (2 atoms): 19 s on 8 vCPUs (AMD EPYC).", "the guest's own crystal, relaxed in r²SCAN+rVV10, in our DFT code (2 atoms): 23 s on 8 vCPUs (AMD EPYC).", "the guest's own crystal, relaxed in PBEsol, in our DFT code (2 atoms): 16 s on 8 vCPUs (AMD EPYC)."]}